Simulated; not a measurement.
{"formula": "TiPtZn2", "space_group": "P2_1/m", "property": "optical response and colour of a metal", "method": {"name": "r²SCAN", "program": "dft", "known_error": "In our tests on 21 metals, its reflectance near 633 nm missed the measured one by 4 percentage points in the median, but by 19 to 28 in copper, TiN and AuAl₂, and in an earlier test by 38 in VN."}, "notes": ["The spectrum is that of independent particles, without local fields or spin–orbit coupling. The free electrons' damping isn't calculated, but taken as 0.1 eV. The transitions between bands are smeared by 0.1 eV, and their lifetimes, which would smooth peaks and dips, are left out.", "A reflectance is a flat surface's at normal incidence, and the colour is that of its mirror reflection in daylight. They and ε are means over polarisations. The film is free-standing and has that mean ε, and the sunlight is AM1.5G. The sphere is far smaller than the wavelength, and a value for a range is a mean over photon energy. The dip is the lowest clear local minimum from 390 to 750 nm, and its place is only rough.", "The lowest plasmon is taken as the first energy at which ε₁ rises through zero with an ε₂ under 2, or under 5 if that zero is sharp. The strongest peak of energy loss can lie far higher. Over 8 eV ε₁ often grazes zero, so the plasmon can be many eV wide, and another zero could have counted. Its energy hasn't been tested against measurement."], "caution": "The crystal's structure or ground state is in some doubt; see the notes after the results.", "values": {"unscreened_plasma_energy_of_free_electrons_eV": 3.63, "least_unscreened_plasma_energy_over_polarisations_eV": 3.04, "polarisation_of_plasmon_and_onset": "in the direction in which the crystal conducts best", "lowest_plasmon_eV": 13.67, "interband_onset_eV": null, "reflectance_percent": {"450 nm": 44, "550 nm": 54, "633 nm": 58, "650 nm": 58}, "permittivity_at_633_nm": {"ε1": -2.6, "ε2": 22}, "dip_in_reflectance": {"wavelength_nm": 390, "reflectance_percent": 43}, "interband_ε2": {"0.5 eV": 60, "0.75 eV": 62, "1 eV": 39, "1.25 eV": 30, "1.5 eV": 27, "2 eV": 22, "3 eV": 13, "5 eV": 12}, "plasmonic_quality_−ε1/ε2_at_633_nm": 0.12, "colour_CIELAB": {"L*": 78, "a*": 2, "b*": 10, "C*": 10}, "sunlight_absorbed_by_an_opaque_piece_percent": 42, "daylight_through_a_10_nm_film_percent": 26, "width_of_hyperbolic_range_eV": 0.0, "absorption_of_a_small_sphere_in_water_um2_per_um3": {"400 to 700 nm": 16, "700 to 1350 nm": 4.4}, "mean_interband_ε2_from_800_to_2500_nm": 43}, "structure": {"cell": {"a": 5.51, "b": 4.261, "c": 5.727, "beta": 118.28}, "sites": [["Ti", "2e", 0.1938, 0.25, 0.3966], ["Pt", "2e", 0.6578, 0.25, 0.3149], ["Zn", "2e", 0.1729, 0.25, 0.8678], ["Zn", "2e", 0.6896, 0.25, 0.8586]], "relaxed_in": "r²SCAN", "starting_structure": "a calculated one from the Alexandria database"}, "ground_state": {"method": "r²SCAN", "program": "dft", "energy_above_hull_meV_per_atom": 22, "magnetic_order": "none"}, "notes_on_the_results": {"notes": ["The free electrons' plasma energy is 3.63 eV (4.2 perpendicular to the ab plane, 3.6 along b and 3.0 along a). The plasmon is given for light polarised in the direction in which the crystal conducts best. That polarisation's ε₁ first rises through zero at 2.50 eV, but with an ε₂ of 16 that is too damped to count as a plasmon. The lowest zero that is sharp, or has little loss, is the plasmon at 13.67 eV.", "For light polarised in the direction in which the crystal conducts best, the ε₂ of the transitions between bands is already over 1 at 0.3 eV, the lowest energy that is looked at, so no onset is given. A clear window, in which it stays under 1 just above the plasmon, is looked for only where the plasmon lies under 5 eV.", "At 633 nm, depending on the polarisation, the reflectance runs from 56 to 61%, a contrast of 5 points.", "The absorption of a small sphere of it in water has no strong, clear peak between 0.5 and 5 eV, but rises to 45 μm² per μm³ by 5 eV. The sphere's plasmon needs ε₁ near −3.5 and a small ε₂.", "From 2.84 eV to 4.80 eV, ε₁ is negative for one polarisation and positive for another, and that is the widest of several such stretches. But to count as hyperbolic it has to be larger in size than ε₂ in both, and no such range is 0.05 eV wide. Within that stretch it comes nearest at 4.10 eV, where ε is −4.7 + 11i perpendicular to the ab plane and 6.5 + 15i along a.", "The remaining notes are on the crystal's structure and ground state.", "Another structure of this formula, one from OQMD in space group F-43m, lies 12 meV per atom below the crystal."]}, "run_times": {"this_property": ["r²SCAN single point with independent-particle optics (8 atoms, 480 k-points, 120-point k-mesh for the optics, 113 bands, k·p interpolation between the k-points): 2.4 min on 4 vCPUs (Intel Xeon)."]}}